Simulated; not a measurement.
{"formula": "Ni2SiO4", "space_group": "Fd-3m", "property": "the thermal expansion, the Grüneisen parameter, and the volume and bulk modulus when warm", "method": {"name": "quasi-harmonic phonons, starting from the crystal as relaxed in r²SCAN+U (U = 2.4 eV on Ni)", "program": "The DFT code; the learned potential PET-OMat", "settings": {"functional": "PBEsol", "axes": false}, "run_in": "PBEsol", "by_quantity": ["bulk modulus: PBEsol, Reuss's bound at 300 K, on the crystal relaxed again in that", "Grüneisen parameter, linear thermal expansion: PBEsol, quasi-harmonic to first order, at 300 K, on the crystal relaxed again in that", "heat capacity: PBEsol, quasi-harmonic to first order, at constant pressure, with the electrons' part, if any, at 300 K, on the crystal relaxed again in that", "mean linear thermal expansion: PBEsol, quasi-harmonic to first order, on the crystal relaxed again in that"], "in_general": "Phonons at a few wavevectors are calculated with the crystal pulled and pushed, after relaxing it in the chosen functional. Grüneisen's relation gives the expansion, at the volume of 0 K. Further anharmonicity and magnetic disorder are left out. For 50 simple crystals at 300 K, PBEsol and r²SCAN were typically 5–10% off measurement, and one time in ten a quarter off (Adachi, 2009; Corruccini and Gniewek, 1961; others). The DFT code gives the forces and stresses. Our own scripts take the compliance and the phonons by finite differences, and sum over the modes. Learned potentials, on structures that they relaxed, usually guide the choice of wavevectors and swelling.", "caveats": ["Learned potentials only chose its wavevectors and screened its stability.", "This first-order formula was chosen here over the full quasi-harmonic one because it matched measured expansions better, and this crystal may have been among those compared."]}, "structure": {"origin_choice": 2, "cell": {"a": 8.057}, "sites": [["Ni", "16c", 0, 0, 0], ["Si", "8b", 0.375, 0.375, 0.375], ["O", "32e", 0.2563, 0.2563, 0.2563]], "relaxed_in": "r²SCAN+U (U = 2.4 eV on Ni)", "starting_structure": "a measured one from the Crystallography Open Database"}, "values": {"mean_linear_thermal_expansion_at_300_K_by_PBEsol_in_10⁻⁶/K": 6.3, "mean_linear_thermal_expansion_from_300_to_1000_K_by_PBEsol_in_10⁻⁶/K": 7.9, "mean_Grüneisen_parameter_at_300_K_by_PBEsol": 1.25, "thermal_pressure_coefficient_at_300_K_by_PBEsol_in_MPa/K": 4.04, "Reuss_bulk_modulus_at_300_K_by_PBEsol_in_GPa": "212.7 (and 221.8 at 0 K without vibrations)", "heat_capacity_at_constant_pressure_at_300_K_by_PBEsol_in_J/(K·mol_of_atoms)": 18.1, "volume_at_300_K_with_vibrations_by_PBEsol_in_Å³_per_atom": "9.29 (and 9.19 without them)", "mean_linear_thermal_expansion_at_300_K_in_the_full_quasi-harmonic_approximation_by_PBEsol_in_10⁻⁶/K": 6.4, "share_of_the_positive_part_of_the_expansion_at_300_K_that_modes_with_a_negative_Grüneisen_parameter_cancel_by_PBEsol_in_%": 0}, "notes_on_the_results": {"notes": ["Thermal expansion, quasi-harmonic to first order, in the DFT code with PBEsol, after relaxing the crystal again in that method, to 9.19 Å³ per atom. Its largest moment there is 1.53 μB, where r²SCAN+U gave 1.70. The phonons are frozen waves at one special wavevector, in a supercell of 28 atoms, with the crystal pulled and pushed by up to 0.8%. The wavevectors were chosen by the learned potential PET-OMat, which gives 6.4 × 10⁻⁶/K for the mean coefficient, on a structure that the potential relaxed and DFT didn't. In our tests such a set typically missed a denser one's mean coefficient by 1%, and one time in ten by 4%.", "At 300 K the mean linear coefficient is 6.3 × 10⁻⁶/K. The mean coefficient is 1.8 at 100 K, 4.7 at 200 K, 7.1 at 400 K, 7.6 at 500 K, 8.2 at 700 K, 8.5 at 1000 K and 8.6 at 1300 K, and averages 7.9 from 300 to 1000 K. The modes and the stiffness are kept as at 0 K, so a real crystal's coefficient usually rises further when hot.", "At 300 K the coefficient is the mean Grüneisen parameter, 1.25, times the heat capacity, 3.22 J/(K cm³), over three times the bulk modulus, 215.1 GPa by Reuss's bound, all at the volume that zero-point motion gives at 0 K. The first two multiply to the thermal pressure coefficient, by which the pressure rises at fixed volume: 4.04 MPa/K. The full quasi-harmonic approximation, which lets the crystal soften as it swells and here, as a simplification, takes each frequency as a straight line in the strain, gives 6.4 × 10⁻⁶/K, and in insulators tends to overshoot.", "The lowest third of the modes, at 202 cm⁻¹ on average and with 73% of their kinetic energy on Ni, have a Grüneisen parameter of 1.09, and add 2.3 × 10⁻⁶/K to the mean coefficient. For the middle third (377 cm⁻¹, 80% on O) those are 1.58 and 2.8, and for the highest (655 cm⁻¹, 73% on O) 1.04 and 1.1. In our test, a finer set of wavevectors typically moved such a parameter by under 0.1, but by up to 0.4, and a frequency by up to 6%. No mode at these wavevectors has a negative Grüneisen parameter.", "Zero-point motion changes the static crystal's volume by +0.79%, and warming to 300 K by a further +0.28%, which makes 9.29 Å³ per atom. That takes the bulk modulus from the static crystal's 221.8 GPa to 212.7. The heat capacity at 300 K is 18.0 J/(K·mol of atoms) at constant volume, and 18.1 at constant pressure.", "The calculated modes' frequencies follow, in cm⁻¹ at the volume of 0 K, with each one's Grüneisen parameter under an even pressure in brackets. At X: 2 × 141 (0.31), 2 × 151 (0.37), 2 × 192 (1.34), 197 (1.80), 202 (0.43), 205 (1.85), 208 (0.48), 2 × 262 (1.92), 264 (1.56), 267 (1.58), 307 (2.04), 307 (2.08), 326 (1.40), 328 (1.35), 2 × 334 (2.14), 2 × 383 (1.69), 2 × 393 (1.20), 441 (1.24), 443 (1.27), 448 (1.16), 452 (1.17), 2 × 454 (0.79), 496 (0.73), 497 (0.78), 2 × 527 (0.73), 752 (1.24), 757 (1.27), 2 × 761 (1.55), 2 × 772 (1.50), 821 (1.36), 823 (1.32).", "In DFT the crystal is stable at the wavevectors that were calculated, near the volume that zero-point motion gives it, and hasn't been tested elsewhere. It is stable throughout the zone in the learned potential PET-OMat, on a structure that the potential relaxed and DFT didn't. Left out are defects, melting and other changes of phase, and any anharmonicity beyond the modes' shift with strain. The spins keep their order at 0 K, so what its loss does to the volume, which makes Invar and other magnets shrink, is left out too."], "on_the_method": {"caveats": ["The wavevectors were chosen by the learned potential PET-OMat, which gives 6.4 × 10⁻⁶/K for the mean coefficient, on a structure that the potential relaxed and DFT didn't. In our tests such a set typically missed a denser one's mean coefficient by 1%, and one time in ten by 4%.", "For the middle third (377 cm⁻¹, 80% on O) those are 1.58 and 2.8, and for the highest (655 cm⁻¹, 73% on O) 1.04 and 1.1. In our test, a finer set of wavevectors typically moved such a parameter by under 0.1, but by up to 0.4, and a frequency by up to 6%."]}}, "run_times": {"this_calculation": ["PBEsol single point, 22 runs (28 atoms, spin-polarised): from 10 s (36 k-points) to 22 s (150 k-points) on 4 vCPUs (AMD EPYC), summing to 5.7 min.", "PBEsol single point, 14 runs (28 atoms, 96 k-points, spin-polarised): 16 to 77 s each on 16 vCPUs, summing to 6.5 min.", "PBEsol relaxation (28 atoms, 36 k-points, spin-polarised, 6 steps): 14 s on 16 vCPUs (AMD EPYC).", "The learned potential PET-OMat, relaxation, and quasi-harmonic phonons in supercells (14-atom unit cell): 77 s on 4 vCPUs (AMD EPYC).", "Together these used 2.3 vCPU-hours."]}}